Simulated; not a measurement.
{"formula": "LiGdCu2F8", "space_group": "I422", "property": "relaxed structure and formation energy", "method": {"name": "r²SCAN+U (U = 3 eV on Cu)", "program": "dft", "known_error": "On oxides, oxysalts and halides of mono- and divalent Cu in our tests, each left out of the fit of its elements' energies, it missed measured formation enthalpies by 0.02 eV per atom on average. Its competing phases and elements may have used any of our builds. Put on one zero, their energies agreed within 0.13 meV per atom in nine of ten, but about one magnetic run in fifty ended in another state."}, "notes": ["A learned potential took the relaxation's first steps, and DFT finished it. No distortion of lower symmetry was looked for, except any that an order of spins or orbitals brings, so the crystal may be unstable against one.", "The hull is built from a list of measured and predicted phases of these elements, in the same method. Most of those were relaxed by a learned potential and then loosely by DFT, which in a few left the potential's cell as it was.", "The energies of the metals with a U, and of O₂, F₂ and Cl₂, each have a shift that is fitted to measured formation enthalpies.", "The formation energy is relative to bcc Li, ferromagnetic hcp Gd, Cu's fitted energy and F₂'s fitted energy.", "Our list of phases has no other structure of this formula, so none was compared.", "In our tests on five chlorides and bromides, the gap in r²SCAN with a U was up to 1.5 eV too narrow. We have tested no fluoride, whose gap may be several eV too narrow.", "r²SCAN+U can choose the wrong magnetic order, or give one to a crystal that really has none."], "caution": "Some of these results are doubtful; see the notes after them.", "values": {"formation_energy_eV_per_atom": -2.91, "energy_above_hull_meV_per_atom": 35, "band_gap_eV": 3.42, "gap_is_direct": false, "least_direct_gap_eV": 3.79, "density_g_per_cm3": 5.14, "volume_Å3_per_atom": 11.93, "magnetic_order": "ferrimagnetic", "kind_of_order_is_decided_in_this_method": false, "net_moment_μB_per_formula_unit": 5.0, "dimensions_of_bonding": 3, "is_polar": false, "nearest_neighbours_Å": {"Cu–F": 1.9, "Gd–F": 2.3, "Li–F": 2.3}, "neighbours": {"Li": "8 F at 2.30 Å", "Gd": "8 F at 2.30 Å", "Cu": "8 F (4 at 1.90 and 4 at 2.71 Å) [CuF₄ square]", "F": "2 Cu at 1.90 and 2.71 Å, 1 Li at 2.30 Å and 1 Gd at 2.30 Å"}, "shortest_distances_of_other_pairs_Å": {"Li–Cu": 3.68, "Gd–Cu": 3.68, "Li–Gd": 3.73, "Cu–Cu": 3.73}, "lowest_mixture_of_other_formulas": [{"formula": "CuF2", "space_group": "P2_1/c", "share_of_atoms": 0.5, "formation_energy_eV_per_atom": -1.878, "structure_is_from": "the Materials Project"}, {"formula": "GdF3", "space_group": "Pnma", "share_of_atoms": 0.333, "formation_energy_eV_per_atom": -4.427, "structure_is_by_analogy": true}, {"formula": "LiF", "space_group": "Fm-3m", "share_of_atoms": 0.167, "formation_energy_eV_per_atom": -3.182, "structure_is_from": "the Materials Project"}], "energy_above_that_mixture_meV_per_atom": 35}, "structure": {"cell": {"a": 5.277, "c": 10.278}, "sites": [["Li", "2a", 0, 0, 0], ["Gd", "2b", 0, 0, 0.5], ["Cu", "4d", 0, 0.5, 0.25], ["F", "16k", 0.1836, 0.3173, 0.6217]], "relaxed_in": "r²SCAN+U (U = 3 eV on Cu)", "before_relaxation": {"source": "a calculated one, made by putting other elements into a structure from the Materials Project or the Crystallography Open Database and relaxing it with the learned potential PET-OMat", "space_group": "I422", "cell": {"a": 5.389, "c": 10.345}, "sites": [["Li", "2a", 0, 0, 0], ["Gd", "2b", 0, 0, 0.5], ["Cu", "4d", 0, 0.5, 0.25], ["F", "16k", 0.1784, 0.3181, 0.6206]]}}, "notes_on_the_results": {"notes": ["Through its 8 F, Li shares edges with 4 Gd and 8 Cu. Through its 8 F, Gd shares edges with 4 Li and 8 Cu. Through its 8 F, Cu shares edges with 4 Li, 4 Gd and 4 Cu.", "The magnetic order is undecided, since the lowest states are too close to rank with confidence.", "The gap depends on the order: in r²SCAN+U and on the same k-points, another state, with opposed spins and no net moment, has a gap that is 0.17 eV wider.", "Occupations of the d shells' natural orbitals, out of 1 for each spin, with U = 3 eV on Cu: Cu, majority 1.00 × 2, 0.99 × 3 and minority 1.00 × 2, 0.99, 0.98, 0.23.", "The electrons with a U may settle in several states, and this is the lowest that a search found in this cell.", "The band gap runs from the top of the valence bands at a point near k = (0, 0, 0.87) in the minority spin to the bottom of the conduction bands at the zone-boundary point k = (0.5, 0.5, 0) in the other. The least direct gap within one spin lies at the zone-boundary point k = (0.5, 0.5, 0). Here k is in the reciprocal axes of the conventional cell."]}, "run_times": {"relaxation_and_ground_state": ["r²SCAN+U single point, 16 runs (spin-polarised): from 6 s (12 atoms, 32 k-points, light settings) to 60 s (24 atoms, 128 k-points) on 4 vCPUs, summing to 5.2 min.", "r²SCAN+U single point, 4 runs (24 atoms, spin-polarised, light settings): from 15 s (54 k-points) to 25 s (64 k-points) on 16 vCPUs (Intel Xeon), summing to 82 s.", "r²SCAN+U search for the lowest filling of the orbitals, 2 runs (12 atoms, 16 k-points, spin-polarised, light settings): 8 to 15 s each on 4 vCPUs (AMD EPYC 9R45).", "r²SCAN+U relaxation (12 atoms, 75 k-points, spin-polarised, 6 steps): 38 s on 4 vCPUs (Intel Xeon Platinum 8488C).", "r²SCAN+U single point with band energies, 2 runs (12 atoms, 256 k-points, spin-polarised): 25 s (bands at 55 k-points) and 31 s (bands at 7 k-points) on 4 vCPUs.", "r²SCAN+U single point with band energies (12 atoms, 256 k-points, bands at 5 k-points, spin-polarised): 3 s on one H100 GPU.", "Together these used 50 vCPU-minutes and 3 s of an H100."]}}